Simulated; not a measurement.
{"film": "amorphous InGaZnO₄ (cooled at 3 K/ps)", "defect": "one added H", "method": "Plane-wave PAW DFT in VASP 6.6.1, with the potentials In_d, Ga_d_GW, Zn, O and H, at 450 eV, in a periodic amorphous cell of about 72 metal atoms, made self-consistent at the one k-point (¼, ¼, ¼). Each run begins with a rough one in PBEsol, which in a charged cell gives a BRMIX warning, as it starts from neutral atoms. Every run is a single point at a structure that r²SCAN relaxed in our DFT code, in a cell that a learned potential had quenched. A defect's structure is a minimum from a search about one site. It needn't be the lowest there, nor its charge the stable one. The cell has one defect for about 100 O, and a uniform background cancels any charge. Its O are matched to the perfect film's by the least movement, which also names any vacant site, and a distance from the defect is from the nearest of that site and its H. r²SCAN and LAK are meta-GGAs, and HSE06 is a screened hybrid. A shift is a core electron's binding energy, as XPS sees it, less its element's mean in the perfect cell. An initial-state shift has no hole, and is that of the depth of r²SCAN's 1s level, for the metals too. A shift with the hole comes from the cost in total energy of taking an electron from one atom's O 1s, In 3d, Ga 2p or Zn 2p shell and out of the cell, while the valence electrons relax, without spin, and the atoms and the other core electrons are held. That cost less the 1s level's depth is set against its mean over eight O, or two atoms of that metal, drawn at random from the perfect cell, and the difference is added to the initial-state shift. A defect's cell is aligned with the perfect one on the levels of the half of the atoms that lie furthest from the defect. The atoms described are any hydroxyl's O, the nearest metal to any H on metal and, where electrons are trapped, the nearby metal or pair of metals whose spheres gain most s electrons in r²SCAN. Beside an H, those must also match the metals that hold the electrons in our DFT code. If that leaves no O or no metal, the most changed one is added, which is that within 4 Å whose 1s level the defect moves most, up or down. In, Ga and Zn count as bonded to O within 2.65, 2.35 and 2.5 Å, and to H within 2.45, 2.2 and 2.25, and H to O within 1.3.", "film's_making": "The film is modelled by 8 cubic, periodic and stoichiometric cells of 168 atoms, with no surface and no hydrogen of their own. A learned potential cooled each from a melt, at 3 K/ps from 1,900 to 700 K, at no pressure. r²SCAN relaxed the cells to zero pressure, though a cube keeps a shear stress of about 1 GPa, and aged them: it put a vacancy (neutral, and +2) or a proton at each O, or a hydride beside each metal atom, relaxed, undid that and relaxed again, and kept any form that was over 0.04 eV lower with no O–O or metal–metal bond. A wider search can still find lower ones. A sputtered or ALD film isn't made so, and its structure may differ.", "known_errors": "An initial-state shift can have the wrong sign beside a defect: in our first 450 or so defects, r²SCAN's hole added 0.4 to 1.0 eV at a hydroxyl, and took 0.3 to 1.0 eV from a metal with trapped electrons, 0.2 ± 0.1 from a hydride's metal and 0.1 ± 0.2 from an O beside a vacancy. Beside a charged defect that was alone, with no free carriers, the shifts would be roughly 0.2 eV higher for each positive charge and lower for each negative one, which can be 100% of them, and that isn't added. The few drawn atoms leave the zero of the shifts with a hole unsure by about 0.04 eV, or 8% of a shift of 0.5 eV. In five defects' cells, a cutoff of 600 eV or four k-points moved r²SCAN's shifts by at most 0.01 eV, or 2% of their mean size. Between gases, such shifts were within about 5% of those of PySCF with all electrons, though each metal had only two or three gases. No larger cell was tried, and no second code has repeated a film.", "lab_check": "Against hydroxyls' measured O 1s shifts in eight crystalline hydroxides and oxyhydroxides, r²SCAN's were 14% (0.16 eV) off on average, mostly too small, which passes our bar of 25%. LAK's and HSE06's were 12% off. In amorphous InGaZnO₄, ZnGa₂O₄ and ZnAl₂O₄, seven separations of O 1s from a metal's line, less the same in that metal's own oxide, were 92% (0.23 eV) off in r²SCAN, which misses that bar, though the sources themselves scatter by 0.1 to 0.3 eV. The shifts of metal–metal bonds in GaSe and InSe had the right sign and were 33% too small, but are too few for a test. No shift at a vacancy or a hydride was checked.", "series": "XPS shifts: added H atoms in amorphous InGaZnO₄ (cooled at 3 K/ps)", "cell": {"name": "cell 4, site 98", "atoms_with_no_defect": "In24 Ga24 Zn24 O96", "side_Å": 12.76, "film's_density_g/cm³": 5.88}, "charge": "+1", "hydrogen_is": "a hydroxyl", "atoms_within_4_Å_of_the_defect_or_described_below,_by_their_numbers_in_this_cell,_xyz_in_Å": "H 168: 0.00 0.00 0.00; O 94: 0.25 0.56 0.76; O 82: -1.25 -0.86 -0.99; Ga 42: -1.63 0.88 -1.73; Ga 31: -2.39 -0.74 0.45; In 1: 2.34 0.75 1.06; In 7: -1.06 2.22 1.10; O 95: -2.54 1.04 -0.04; O 80: 0.37 -2.75 0.75; O 98: -1.82 -0.77 2.17; In 5: 0.04 -1.43 2.59; O 107: -0.78 2.60 -1.24; O 164: 2.73 -1.23 -0.22; In 8: -0.37 -2.71 -1.50; O 141: 1.17 -1.59 -2.48; O 159: 2.24 2.22 -0.65; O 106: 1.88 -0.52 2.66; O 109: -0.34 0.88 -3.19; In 9: 1.08 2.19 -2.41; Ga 41: 2.19 -2.85 0.50; Ga 28: 2.99 -1.26 -2.08; O 162: -0.63 1.88 3.42", "atoms": [{"line": "O 1s of atom 94", "is": "a hydroxyl's O", "neighbours_(and_how_many_O_each_metal_has)": "In at 2.12 Å (6 O), In at 2.14 Å (6 O); H at 0.980 Å", "from_the_defect_Å": 0.98, "in_the_perfect_film": "In at 2.05 Å (6 O), In at 2.06 Å (6 O), In at 2.34 Å (6 O)", "moved_from_there_Å": 0.16, "initial-state_shift_in_r²SCAN_eV": 0.7, "of_which_the_change_from_the_perfect_film_eV": 1.42, "shift_with_the_hole_eV": {"r²SCAN": 1.29, "LAK": 1.45, "HSE06": 1.3}}, {"line": "In 3d of atom 7", "is": "the most changed metal within 4 Å", "neighbours": "O at 2.07, 2.08, 2.14, 2.21, 2.38 and 2.38 Å; nearest metal Zn at 3.07 Å", "from_the_defect_Å": 2.69, "in_the_perfect_film": "O at 2.05, 2.10, 2.10, 2.22, 2.42 and 2.43 Å; nearest metal Zn at 3.11 Å", "moved_from_there_Å": 0.13, "initial-state_shift_in_r²SCAN_eV": 0.19, "of_which_the_change_from_the_perfect_film_eV": 0.38, "shift_with_the_hole_eV": {"r²SCAN": 0.24, "LAK": 0.26, "HSE06": 0.23}}], "other_atoms_within_4_Å": {"columns": "the atom (and its neighbours), its distance from the defect in Å, its initial-state shift in r²SCAN, and the change in that from the perfect film, in eV", "rows": ["O 82 (InGa2, was In2Ga2) 1.81 0.27 0.05", "Ga 42 (5 O) 2.53 0.27 0.09", "Ga 31 (4 O) 2.54 -0.01 0.11", "In 1 (6 O) 2.68 -0.23 0.26", "O 95 (InGa2Zn) 2.74 0.13 0.16", "O 80 (In2GaZn) 2.87 0.51 0.03", "O 98 (InGaZn) 2.93 0.12 0.18", "In 5 (5 O, was 6 O) 2.96 0.14 0.15", "O 107 (In2Ga2) 2.98 0.38 0.15", "O 164 (InGa2Zn) 3.00 0.14 0.15", "In 8 (6 O) 3.12 -0.27 -0.01", "O 141 (In2Ga) 3.17 -0.67 -0.03", "O 159 (In3Zn) 3.22 0.50 0.05", "O 106 (In3) 3.30 -0.56 0.15", "O 109 (In3Ga) 3.33 0.33 0.03", "In 9 (5 O) 3.43 0.56 0.10", "Ga 41 (4 O) 3.63 0.19 0.03", "Ga 28 (5 O) 3.86 -0.04 0.02", "O 162 (In2Ga2) 3.95 0.17 0.06"]}, "initial-state_shifts_in_r²SCAN_of_the_cell's_95_O_other_than_a_hydroxyl's": {"mean_change_from_the_perfect_film_of_the_11_within_4_Å_eV": 0.09, "greatest_eV": {"here": 0.91, "at_the_same_sites_in_the_perfect_film": 0.93}, "number_over_+0.8_eV": {"here": 1, "at_the_same_sites_in_the_perfect_film": 2}}, "rough_addition_to_the_shifts_beside_the_defect_if_it_were_alone,_with_no_background_or_free_carriers,_as_a_point_charge_in_the_film's_calculated_static_permittivity_eV": 0.2, "mean_seconds_for_one_hole_on_16_vCPUs,_with_the_last_two_starting_from_r²SCAN's_orbitals": {"the start in PBEsol": 446, "r²SCAN": 712, "LAK": 796, "HSE06": 3604}, "run_times": ["r²SCAN ground state, with core levels and field gradients, in VASP, 2 runs (168 to 169 atoms): 598 to 926 s each on 16 vCPUs (AMD EPYC).", "single points with a core hole in r²SCAN, then LAK, then HSE06, in VASP, 2 runs (169 atoms): 5,006 to 6,110 s each on 16 vCPUs (AMD EPYC).", "LAK ground state, with core levels and field gradients, in VASP (169 atoms): 747 s on 16 vCPUs (AMD EPYC).", "HSE06 ground state, with core levels and field gradients, in VASP (169 atoms): 4,555 s on 16 vCPUs (AMD EPYC)."]}